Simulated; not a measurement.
{"formula": "Ba8Al", "space_group": "I4/mmm", "property": "altermagnetism and spin splitting", "method": {"name": "r²SCAN", "program": "The DFT code and BoltzTraP2 26.3.1", "known_error": "Its classing of a given order agreed with a second analysis for all 137 antiferromagnets in our tests, and r²SCAN overstated the largest splitting by 40% in the one metal that we set against photoemission (Yang et al., arXiv:2405.12575)."}, "caution": "The crystal's structure or ground state is in some doubt; see the notes after the results.", "structure": {"cell": {"a": 14.932, "c": 4.712}, "sites": [["Ba", "8h", 0.363, 0.363, 0], ["Ba", "8i", 0.3351, 0, 0], ["Al", "2a", 0, 0, 0]], "relaxed_in": "r²SCAN", "starting_structure": "a calculated one from the Alexandria database"}, "values": {"is_altermagnet": true, "largest_spin_moment_within_a_sphere_μB": 0.12, "wave_type": "d", "mean_splitting_in_the_top_1_eV_of_filled_states_eV": 0.044, "mean_splitting_in_the_bottom_1_eV_of_empty_states_eV": 0.043, "largest_spin_polarisation_of_a_current_percent": null, "is_clearly_below_other_sorts_of_order": false, "best_other_order_less_best_altermagnet_meV_per_magnetic_atom": -15}, "ground_state": {"method": "r²SCAN", "program": "dft", "energy_above_hull_meV_per_atom": 63, "magnetic_order": "antiferromagnetic"}, "notes_on_the_results": {"notes": ["In the calculated order, spins are opposed in all of the Ba2–Ba2 pairs at 4.20 Å and in none at 4.71 Å. An element's sites are numbered as they come in the structure. The real crystal's pattern can be another.", "It is an altermagnet, of d-wave type. No translation or inversion takes one spin's atoms to the other's, but a fourfold rotation does. So the two spins' bands are split, with a sign that changes across two surfaces through Γ. Of the orders that were searched, the best that isn't an altermagnet lies 10 meV per magnetic atom higher. That compares the best order of each sort on the structure and k-points of the search's rougher runs, and so leaves out what each gains by relaxing. An order that alternates from cell to cell is no altermagnet. For each of the 3 distinct ways to double the cell, the one that is most like this order was also run, with no atom moved from this order's own relaxed structure. The lowest of those, which alternates across the (110) planes, lies 15 meV per magnetic atom lower. The energy that is given for the best other order counts the lowest of the doubled cells too.", "The splittings leave out spin–orbit coupling, and are between each band and the same band of the other spin at its k-point. A mean splitting is over a mesh of 251 k-points that is skewed to keep off the planes where symmetry allows no splitting. The largest splitting found in the top 1 eV of the filled states is 0.26 eV, between −0.94 and −0.68 eV from the Fermi level, at a point near k = (0.59, 0.01, 0.36). Bands are paired in order of energy, which understates a splitting where they cross. By BoltzTraP2, at 300 K and with one relaxation time for both spins, a current is polarised by 3% at most, which is less than the k-mesh resolves. Here k is in the reciprocal axes of the conventional cell.", "The remaining notes are on the crystal's structure and ground state.", "Only some starts reach its moments, and DFT often gives such a metal moments that the real one lacks, so this one's may not be real."]}, "run_times": {"this_property": ["r²SCAN single point with band energies (9 atoms, 192 k-points, bands at 125 k-points, spin-polarised): 48 s on 16 vCPUs (AMD EPYC).", "BoltzTraP2, band interpolation and Boltzmann transport for one spin (9 atoms, 9 bands, 121 irreducible k-points): 3 s on 16 vCPUs (AMD EPYC).", "r²SCAN single point (9 atoms, 96 k-points, spin-polarised): 56 s on 4 vCPUs (AMD EPYC).", "r²SCAN single point, 3 runs (18 atoms, 48 k-points, spin-polarised): 35 s to 2.1 min each on 16 vCPUs (AMD EPYC), summing to 3.4 min.", "Together these used 71 vCPU-minutes."]}}